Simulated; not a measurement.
{"formula": "SrRu4Sb12", "space_group": "Im-3", "property": "Bader charges", "method": {"name": "r²SCAN, with Bader's analysis of the density", "program": "our DFT code", "known_error": "In our tests on over 100 crystals, our DFT code's and VASP's mean charges of an element differed by 0.01 e in the median, and by about 0.3 e at most, in perchlorates, where our DFT code's match a calculation with all the electrons."}, "notes": ["A Bader charge is not an oxidation state: in a salt it's usually smaller, and in an alloy it also counts how the atoms share the space.", "Our own script averages the atoms' charges, and gives any maximum of the density on a bond between two like atoms of a non-metal or metalloid to those atoms.", "Electrons between the atoms, as in an electride, count as an atom's unless the density has a maximum there.", "The values leave out spin–orbit coupling."], "values": {"mean_charges_e": {"Sr": 1.44, "Ru": -0.53, "Sb": 0.06}, "mean_basin_volumes_Å3": {"Sr": 19.7, "Ru": 19.7, "Sb": 25.9}}, "structure": {"cell": {"a": 9.355}, "sites": [["Sr", "2a", 0, 0, 0], ["Ru", "8c", 0.25, 0.25, 0.25], ["Sb", "24g", 0, 0.1586, 0.3433]], "relaxed_in": "r²SCAN", "starting_structure": "a calculated one from the Materials Project"}, "ground_state": {"method": "r²SCAN", "program": "our DFT code", "energy_above_hull_meV_per_atom": 0, "magnetic_order": "none"}, "run_times": {"this_property": ["Our DFT code, r²SCAN single point with Bader charges (17 atoms, 6×6×6 k-mesh): 37 s on 4 vCPUs (AMD EPYC)."]}}